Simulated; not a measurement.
{"formula": "Nb3Ru4Ga", "space_group": "R-3m", "property": "orbital make-up of the electronic states", "method": {"name": "r²SCAN, with Löwdin's projections of the states", "program": "our DFT code", "known_error": "In our tests on 61 crystals, our DFT code and VASP agreed within 0.05 eV on a centre and 1 point on a share nine times in ten, but another choice of orbitals often changes a share by 10 to 60% of itself, and typically moves a centre by 0.1 eV, or by 0.3 for an early metal's d and 0.7 for a metal's p."}, "notes": ["Our DFT code projects the states on free atoms' orbitals, made orthogonal by Löwdin's method, and our own script averages over energy, so counts and shares are approximate.", "A shell's centre is the mean energy of the middle 80% of its filled states, over all its element's atoms, and its marks are the means around their 10% and 90% points. Its count includes its share of the bonds, so a formally empty shell has one too.", "Energies are from the Fermi level, and states are counted down to −12 eV, or −17 for Nb 4d, Ga 4s and Ga 4p. A shell may have gaps between its marks, so its centre is a mean and needn't be a level. Weight in a distant band can pull a mark far out, and the centre too.", "Densities of states are of both spins, and are converged to about 5%, except beside narrow peaks and in dips. Those at the Fermi level are averaged over about 0.1 eV, so beside a steep edge they take in its tail.", "The rest of the states lies in shells that aren't named, such as most elements' outer s, or in no orbital, as between the atoms. Most metals' empty p shells aren't projected on, so their neighbours' counts and shares take in part of that weight."], "caution": "The crystal's structure or ground state is in some doubt; see the notes after the results.", "structure": {"cell": {"a": 4.384, "c": 21.855}, "sites": [["Nb", "3a", 0, 0, 0], ["Nb", "6c", 0, 0, 0.248], ["Ru", "6c", 0, 0, 0.1259], ["Ru", "6c", 0, 0, 0.378], ["Ga", "3b", 0, 0, 0.5]], "relaxed_in": "r²SCAN", "starting_structure": "a calculated one from the Alexandria database"}, "values": {"filled_shells": {"Nb 4d": {"electrons_per_atom": 4.0, "centre_eV": -3.64, "lower_mark_eV": -5.6, "upper_mark_eV": -1.1}, "Ru 4d": {"electrons_per_atom": 7.3, "centre_eV": -3.46, "lower_mark_eV": -5.3, "upper_mark_eV": -1.7}, "Ga 4s": {"electrons_per_atom": 1.1, "centre_eV": -7.95, "lower_mark_eV": -9.2, "upper_mark_eV": -2.5}, "Ga 4p": {"electrons_per_atom": 2.3, "centre_eV": -4.22, "lower_mark_eV": -6.1, "upper_mark_eV": -1.4}}, "states_at_the_fermi_level_per_eV_per_atom": 0.72, "mean_states_per_eV_per_atom_in_ranges_from_the_fermi_level": {"−1.5 to 0 eV": 0.39, "−0.3 to 0 eV": 0.38, "0 to 0.3 eV": 1.3, "0 to 1.5 eV": 1.28}, "shares_at_the_fermi_level_percent": {"Ru 4d": 54, "Nb 4d": 41, "Ga 4p": 1, "Ga 4s": 1, "the rest": 3}, "states_at_the_fermi_level_per_eV_per_atom_of_its_element": {"Nb 4d": 0.78, "Ru 4d": 0.77, "Ga 4s": 0.042, "Ga 4p": 0.081}}, "ground_state": {"method": "r²SCAN", "program": "our DFT code", "energy_above_hull_meV_per_atom": 55, "magnetic_order": "ferromagnetic", "kind_of_order_is_decided_in_this_method": false}, "notes_on_the_results": {"notes": ["Within 1.5 eV of the Fermi level the density of states, per eV and atom and averaged over about 0.1 eV, is highest (1.52) at +0.85 eV. Within 1.5 eV of the Fermi level it is lowest (0.17) at −0.85 eV.", "The remaining notes are on the crystal's structure and ground state.", "The magnetic order is undecided, since the lowest states are too close to rank with confidence. DFT often gives a metal weak moments that the real one lacks, so this one's may not be real."]}, "run_times": {"this_property": ["Our DFT code, r²SCAN single point with density of states (8 atoms, 10×10×10 k-mesh, 18×18×18 k-mesh for the density of states, spin-polarised): 82 s on 16 vCPUs (AMD EPYC)."]}}